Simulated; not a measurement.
{"formula": "AlS", "space_group": "C2/m", "property": "one free layer's structure and bands, and the energy to peel it off the crystal", "method": {"name": "r²SCAN+rVV10, with HSE06 for the gap that is marked so", "program": "dft", "known_error": "In our tests its exfoliation energies lay within the wide scatter of measurements for three crystals and 35% under the one measurement for a fourth, the gaps of 11 monolayers were on average a fifth narrower than tunnelling spectra give on a substrate (which itself narrows them), and the ionisation energies of three dichalcogenides were within 0.15 eV of the usual values on a substrate, so that with the narrow gaps their affinities came out 0.4 to 0.6 eV too large, while wide-gap BN's ionisation energy was 1.5 eV too small. Those tests were all without HSE06."}, "notes": ["Here k is in the reciprocal vectors of the layer's cell.", "The layer's values leave out spin–orbit coupling.", "The shortest contact between the crystal's layers is S–S.", "The layer was relaxed with about 14 Å of vacuum between its images, keeping its symmetry, and wasn't tested for distortions or unstable vibrations. Its cell is converged to about 0.3% by its stress, with any steps made between relaxations in fixed cells.", "The space group and the ground state are the bulk crystal's, as are the sizes of the errors in the later notes, though their warnings about the method hold for the layer too.", "The remaining notes are on the crystal's structure and ground state.", "The gap in r²SCAN+rVV10 is typically 20 to 30% too narrow, by our tests."], "caution": "Some of these results are doubtful; see the notes after them.", "structure": {"free_layer": {"layer_group_in_its_standard_setting": "c2/m11", "cell": {"a": 3.588, "b": 5.231, "gamma": 110.06}, "columns": ["element", "x", "y", "height_Å"], "atoms": [["Al", 0.1268, 0.2537, -0.297], ["Al", 0.8732, 0.7463, 0.297], ["S", 0.7155, 0.4309, -1.462], ["S", 0.2845, 0.5691, 1.462]], "relaxed_in": "r²SCAN+rVV10"}, "bulk_crystal": {"cell": {"a": 10.007, "b": 3.594, "c": 5.859, "beta": 119.36}, "sites": [["Al", "4i", 0.1423, 0, 0.0602], ["S", "4i", 0.2024, 0, 0.7192]], "relaxed_in": "r²SCAN+rVV10", "starting_structure": "a calculated one from the Alexandria database"}}, "values": {"exfoliation_energy_meV_per_Å2": 15.4, "exfoliation_energy_meV_per_atom": 69, "layer_band_gap_eV": 2.18, "layer_gap_is_direct": false, "layer_least_direct_gap_eV": 3.46, "layer_valence_top_at": "a point near k = (0.12, 0.44)", "layer_conduction_bottom_at": "Γ", "layer_band_gap_hse06_eV": 2.69, "layer_ionisation_energy_eV": 5.6, "layer_electron_affinity_eV": 3.41, "layer_magnetic_order": "none", "layer_thickness_between_outermost_nuclei_Å": 2.92, "layer_strain_when_freed_percent": {"least": -1.8, "greatest": -0.2}, "layer_spacing_in_the_crystal_Å": 5.11, "shortest_contact_between_layers_Å": 3.58}, "ground_state": {"method": "r²SCAN+rVV10", "program": "dft", "energy_above_hull_meV_per_atom": 97, "magnetic_order": "none"}, "notes_on_the_results": {"notes": ["Where the edges lie is less sure than the gap, since other valleys may come close.", "In HSE06, by the DFT code, at the same positions and without spin–orbit coupling, the layer's gap is 2.69 eV, indirect by 1.18 eV. The crystal's gap in HSE06 is 2.61 eV.", "The remaining notes are on the crystal's structure and ground state.", "Another structure of this formula, one built by analogy with a form of GaS, in space group P6_3/mmc, lies 58 meV per atom below the crystal."]}, "run_times": {"this_property": ["r²SCAN+rVV10 single point, 7 runs (4 atoms): from 8 s (49 k-points, cell with vacuum) to 16 s (294 k-points) on 4 vCPUs (Intel Xeon), summing to 90 s.", "r²SCAN+rVV10 relaxation in a fixed cell, 4 runs (4 atoms, 49 k-points, cell with vacuum, 5 steps): 13 to 20 s each on 4 vCPUs (Intel Xeon), summing to 61 s.", "r²SCAN+rVV10 single point with band energies, 2 runs (4 atoms, 49 k-points, cell with vacuum): 15 s (bands at 44 k-points) and 26 s (bands at 61 k-points) on 4 vCPUs (Intel Xeon).", "HSE06 single point with band energies, 2 runs (4 atoms): 8 s (108 k-points, bands at 6 k-points) and 23 s (54 k-points, bands at 4 k-points) on 16 vCPUs (Intel Xeon).", "Together these used 21 vCPU-minutes."]}}